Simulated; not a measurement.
{"formula": "K3WCl2F6", "space_group": "P-3m1", "property": "Bader charges", "method": {"name": "r²SCAN+U (U = 3 eV on W), with Bader's analysis of the density", "program": "our DFT code", "known_error": "In our tests on over 100 crystals, our DFT code's and VASP's mean charges of an element differed by 0.01 e in the median, and by about 0.3 e at most, in perchlorates, where our DFT code's match a calculation with all the electrons."}, "notes": ["A Bader charge is not an oxidation state: in a salt it's usually smaller, and in an alloy it also counts how the atoms share the space.", "Our own script averages the atoms' charges, and gives any maximum of the density on a bond between two like atoms of a non-metal or metalloid to those atoms.", "The values leave out spin–orbit coupling.", "The remaining notes are on the crystal's structure and ground state.", "The gap in r²SCAN+U may be too narrow, but a U on Mo or W can also open a gap in a crystal that is really a metal.", "The magnetic orders were compared without spin–orbit coupling, which is strong on W, and can change which is lowest.", "r²SCAN+U can choose the wrong magnetic order, or give one to a crystal that really has none.", "A U can give moments to a compound with one d electron that really has none, as it does the metal SrVO₃, and VO₂, whose ions really pair."], "structure": {"cell": {"a": 8.029, "c": 4.304}, "sites": [["K", "3e", 0.5, 0, 0], ["W", "1b", 0, 0, 0.5], ["Cl", "2d", "1/3", "2/3", 0.4738], ["F", "6i", 0.1157, 0.8843, 0.7364]], "relaxed_in": "r²SCAN+U (U = 3 eV on W)", "starting_structure": "a calculated one from the Alexandria database"}, "values": {"mean_charges_e": {"K": 0.88, "W": 3.19, "Cl": -0.83, "F": -0.7}, "mean_basin_volumes_Å3": {"K": 21.3, "W": 9.5, "Cl": 36.3, "F": 15.7}}, "ground_state": {"method": "r²SCAN+U", "program": "our DFT code", "energy_above_hull_meV_per_atom": 34, "magnetic_order": "antiferromagnetic"}, "notes_on_the_results": {"notes": ["The remaining notes are on the crystal's structure and ground state.", "The crystal's relaxation began in space group C2/m with 12 atoms in the primitive cell, and ended within 0.03 Å of the higher symmetry of space group P-3m1."]}, "run_times": {"this_property": ["Our DFT code, r²SCAN+U single point with Bader charges (24 atoms, 75 k-points, spin-polarised): 44 s on 16 vCPUs (Intel Xeon)."]}}